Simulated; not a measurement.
{"formula": "CaFe12B6", "space_group": "R-3m", "property": "Bader charges", "method": {"name": "r²SCAN, with Bader's analysis of the density", "program": "our DFT code", "known_error": "In our tests on over 100 crystals, our DFT code's and VASP's mean charges of an element differed by 0.01 e in the median, and by about 0.3 e at most, in perchlorates, where our DFT code's match a calculation with all the electrons."}, "notes": ["Sites are numbered by element in the order of the structure's list, and are given only where an element's atoms differ by 0.05 e or more.", "A Bader charge is not an oxidation state: in a salt it's usually smaller, and in an alloy it also counts how the atoms share the space.", "Our own script averages the atoms' charges, and gives any maximum of the density on a bond between two like atoms of a non-metal or metalloid to those atoms.", "Electrons between the atoms, as in an electride, count as an atom's unless the density has a maximum there.", "The remaining notes are on the crystal's structure and ground state.", "r²SCAN puts the magnetic metals Cr, Fe and Co too low in energy beside many of their compounds, so one that has been made can seem unstable, most of all where that element is among its competing phases.", "r²SCAN can give a metal moments that are too large, or that the real one lacks, and can choose the wrong order."], "structure": {"cell": {"a": 9.671, "c": 7.417}, "sites": [["Ca", "3a", 0, 0, 0], ["Fe", "18g", 0.3739, 0, 0.5], ["Fe", "18h", 0.0892, 0.9108, 0.3599], ["B", "18h", 0.1529, 0.8471, 0.611]], "relaxed_in": "r²SCAN", "starting_structure": "a guess, made by putting other elements into another crystal's structure, and relaxing or resizing it with learned potentials"}, "values": {"mean_charges_e": {"Ca": 1.4, "Fe": 0.28, "B": -0.79}, "charges_of_unlike_sites_e": {"Fe1": 0.23, "Fe2": 0.32}, "mean_basin_volumes_Å3": {"Ca": 12.5, "Fe": 10.9, "B": 9.5}}, "ground_state": {"method": "r²SCAN", "program": "our DFT code", "energy_above_hull_meV_per_atom": 92, "magnetic_order": "ferromagnetic"}, "run_times": {"this_property": ["Our DFT code, r²SCAN single point with Bader charges (19 atoms, 400 k-points, spin-polarised): 55 s on 16 vCPUs (Intel Xeon)."]}}